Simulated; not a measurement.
{"formula": "Ta5GeB2", "space_group": "I4/mcm", "property": "vacancy", "of": {"defect": "Ge vacancy", "ends_as": "B on Ge's site beside a vacancy of B", "charge": 0}, "method": {"name": "r²SCAN supercell, relaxed in a fixed cell", "program": "dft", "known_error": "In 25 pure metals the vacancy's energy was 0.3 eV from the measured one on average and up to 1.1 eV off; no alloy or metallic compound was checked, and of magnetic compounds only two oxides, whose O vacancies were 0.3 and 0.9 eV too high."}, "notes": ["It is in a supercell of 80 atoms that repeats every 11.5 Å.", "In the compound the chemical potential of Ge is at most its element's, and wherever it is lower, the vacancy costs less by as much.", "The values leave out spin–orbit coupling."], "structure": {"cell": {"a": 6.248, "c": 11.614}, "sites": [["Ta", "4c", 0, 0, 0], ["Ta", "16l", 0.166, 0.666, 0.1373], ["Ge", "4a", 0, 0, 0.25], ["B", "8h", 0.3803, 0.8803, 0]], "relaxed_in": "r²SCAN", "starting_structure": "a calculated one from the Materials Project"}, "values": {"formation_energy_with_its_atom_put_in_its_element_eV": 4.49, "the_same_with_no_atom_moved_eV": 5.16, "element_as": "Ge (space group Fd-3m)", "change_of_net_moment_muB": 0.0}, "ground_state": {"method": "r²SCAN", "program": "dft", "energy_above_hull_meV_per_atom": 0, "magnetic_order": "none"}, "notes_on_the_results": {"notes": ["Relaxing moves the nearest atoms: 10 Ta by 0.07 Å inwards on average. One B atom moves into the empty site and leaves its own, so the defect is an antisite beside a vacancy of B. The distances that shorten by 0.4 Å or more, to under 3.6 Å, are 1 B–Ta from 4.23 to 2.57 Å, 1 B–Ta from 6.39 to 2.57 Å, 1 B–Ta from 5.25 to 2.58 Å, 2 B–Ta from 4.73 to 2.58 Å, 1 B–Ta from 5.58 to 2.58 Å and 1 B–Ta from 6.32 to 2.89 Å.", "A learned potential (PET-OMat) gave DFT its first guess, and found no other low minimum by pushing the atoms around this vacancy. The potential also relaxed nearby atoms of other elements into the empty site. Only its lowest result was a further starting structure for DFT, with one B moved in from 3.8 Å away. That led to the lowest form. A form with the site still empty could persist behind a barrier, which wasn't calculated. Such a search can miss a still lower form. Also relaxed: the same site from its first guess, 0.47 eV higher (its largest move is Ta's 0.07 Å)."]}, "run_times": {"this_property": ["The learned potential PET-OMat, relaxations of a supercell with a vacancy (79 atoms, 1 defect position): 35 s on 16 vCPUs (AMD EPYC).", "r²SCAN relaxation in a fixed cell (79 atoms, 3×3×3 k-mesh, 5 steps): 64 s on 16 vCPUs (AMD EPYC).", "r²SCAN single point, 5 runs: from 17 s (16 atoms, 625 k-points) to 1.9 min (79 atoms, 5×5×5 k-mesh) on 16 vCPUs (AMD EPYC), summing to 6.0 min.", "r²SCAN single point (16 atoms, 135 k-points): 15 s on 4 vCPUs (AMD EPYC).", "r²SCAN relaxation in a fixed cell, 2 runs (3×3×3 k-mesh): 2.4 min (79 atoms, 5 steps) and 6.5 min (80 atoms, 4 steps) on 16 vCPUs (Intel Xeon).", "r²SCAN single point, 3 runs (79 atoms): from 4.2 min (3×3×3 k-mesh, spin-polarised) to 14 min (5×5×5 k-mesh) on 16 vCPUs (Intel Xeon), summing to 28 min.", "Together these used 12 vCPU-hours.", "Its runs, timed or not, include those on the perfect crystal, but not any shared ones behind its element's energy.", "Besides those, the learned potential PET-OMat, relaxations with an atom of another element moved into the empty site: 8 min on 16 vCPUs (Intel Xeon), for 64 vacancies at once."]}}